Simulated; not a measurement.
{"material": "amorphous SiO₂/largely crystalline HfO₂ with an oxide layer of 75% Lu and 25% Ti", "family": "dipole layers between amorphous silica and largely crystalline hafnia", "design": {"dopant": "Lu", "codopant": "Ti", "share": 25}, "added_cations_1e14_per_cm2": {"Lu": 5.44, "Ti": 1.81}, "method": "Learned potentials made this structure. NEP89 quenched the two films, and PET-MAD relaxed them, and then, with every mass set to 25 u, melted the middle of the stack at 5000 K, held it at 3200 K for 4.5 ps, cooled it to 1400 K in 9 ps and then to 100 K, and relaxed it. r²SCAN at 500 eV (PAW, Γ point, dipole correction) then relaxed it for up to 12 steps, towards 0.12 eV/Å. Atoms tagged 0 stayed where the potentials put them, and those tagged 2 moved as one body. The undoped stacks' and crystalline oxides' values were calculated beforehand in the DFT code, with the same PAW files. A threshold shift is the vacuum step of a blank, which is the same stack with a layer of HfO₂, less this stack's.", "check_against_measurements": "This method missed its check: for six elements, differences between mean shifts were 0.32 V off, where 0.25 was allowed and predicting no change gives 0.44. That supports a large change's direction, and not its size. The other quantities are unchecked. No measured shift was compared for Lu. Measured with Ti alone, in other stacks: about +0.25 V for 1 nm of its oxide (Maeng et al., Applied Physics Letters 96, 082905, 2010).", "limits": "There is no silicon channel, gate metal or fixed charge, and the layer was put at the interface by hand. The potentials have no explicit long-range electrostatics. PET-MAD's energies favour large dipoles more than r²SCAN's do, so it probably exaggerates differences between layers. The slab's free faces can set its gap. The melt's height is fixed by an assumed volume for each oxide, which the added thickness mostly repeats.", "note": "This is one small glass. Its step scatters from glass to glass by 0.6 to 1.2 V, depending on the layer, so only the mean of many is a prediction. A state's shares are as the DFT code divides it among the atoms, and another division would give other shares.", "zero_of_the_shifts": "The blank only adds HfO₂ to HfO₂, which should shift nothing, yet its vacuum step lies 0.26 ± 0.05 V from that of the stack with no layer, for an unknown cause. So the zero of these shifts is unsure by about that much, and those from the blank were mostly more negative than the measured ones. This layer's mean shift is negative from the blank and positive from the stack with no layer, so the calculation doesn't show which way it moves a threshold.", "threshold_shift_of_all_cells_V": {"mean": -0.221, "standard_error": 0.071, "cells": 128, "mean_from_the_stack_with_no_layer": 0.044}, "r2SCAN": {"vacuum_step_hafnia_less_silica_eV": -1.318, "slab_gap_eV": 3.308, "highest_filled_state_shares": {"O": 0.88, "Si": 0.02, "Hf": 0.0, "Lu": 0.1, "Ti": 0.0}, "lowest_empty_state_shares": {"O": 0.21, "Si": 0.0, "Hf": 0.06, "Lu": 0.02, "Ti": 0.7}, "threshold_shift_V": 0.173, "largest_force_left_eV_per_angstrom": 0.109, "dopants": {"Lu": {"effective_coordination_number": 4.89, "oxygen_bond_angstrom": 2.161, "share_of_its_oxygens_on_Si": 0.67, "share_of_its_oxygens_on_Hf": 0.41}, "Ti": {"effective_coordination_number": 4.23, "oxygen_bond_angstrom": 1.869, "share_of_its_oxygens_on_Si": 0.2, "share_of_its_oxygens_on_Hf": 0.6}}, "Si_O_Si_bridges": 37, "oxygens_on_one_Si": 21, "O_O_bonds": 0}, "structure_from_the_learned_potentials": {"cell_angstrom": [10.5, 10.5, 29.0], "elements": "O O O O O O O O O Si O O Si Si O Si Si Si O O O O O O O Si O O O O O Si O O O O O O O O O O Si Si Si O Si O O O Si O O O Si Si O O Si Si Si O Si O Si Si O O Si O Si Si O Hf O O Hf Hf Hf O O Hf Hf O O O O Hf O O O O Hf Hf Hf Hf Hf O O O O Hf Hf O O O Hf O Hf O O O Hf Hf O O Hf O O Hf O Hf O O O Hf Hf O O O O O O Hf O O O O O O O O O O Lu Ti O Ti Lu Lu Lu O O Lu Lu O O O O O O O O O O", "tags": "011011101101010001010010001001110010000111001101111111010001000001001111211122121221111211221111112221122222122211212222221212211111221222121111111111111111111111111", "positions_angstrom": [[2.528, 2.356, 7.803], [1.851, 9.262, 13.174], [1.75, 8.22, 10.873], [9.384, 2.866, 5.53], [10.084, 7.937, 12.518], [4.607, 6.805, 11.878], [1.729, 6.539, 12.955], [5.701, 1.542, 8.188], [1.826, 5.696, 17.934], [2.346, 8.673, 9.466], [9.777, 0.232, 5.8], [9.711, 2.914, 11.718], [1.121, 2.605, 8.577], [1.176, 7.929, 12.409], [4.651, 5.591, 5.26], [5.046, 5.304, 8.414], [5.757, 1.38, 6.575], [10.482, 10.369, 9.302], [10.267, 6.33, 7.616], [9.916, 2.563, 16.103], [6.161, 8.542, 7.918], [0.676, 4.146, 8.42], [4.57, 9.29, 12.637], [8.3, 8.687, 6.248], [2.06, 7.514, 8.401], [2.782, 2.344, 6.184], [4.742, 2.2, 13.857], [6.246, 7.569, 5.475], [6.214, 5.723, 7.383], [8.969, 5.865, 17.63], [1.489, 9.982, 8.958], [0.479, 1.415, 15.524], [2.756, 3.814, 5.496], [6.211, 10.37, 6.101], [7.454, 2.86, 10.217], [10.495, 1.789, 7.735], [9.468, 9.701, 8.254], [2.093, 6.323, 6.091], [4.251, 1.66, 5.962], [3.894, 9.077, 9.334], [1.205, 1.978, 10.001], [6.101, 8.546, 10.575], [6.706, 8.83, 6.421], [8.045, 3.649, 6.116], [3.31, 9.981, 13.324], [5.102, 1.951, 10.968], [3.29, 5.213, 6.079], [6.824, 7.86, 12.974], [2.183, 8.155, 17.599], [4.808, 6.656, 9.233], [4.1, 2.189, 12.292], [5.381, 4.011, 9.302], [9.989, 0.031, 10.76], [6.702, 5.23, 16.19], [1.117, 7.121, 7.13], [8.566, 3.852, 10.995], [1.428, 1.684, 5.535], [7.371, 4.934, 5.288], [9.78, 4.975, 8.382], [1.889, 6.824, 16.698], [6.162, 5.963, 5.777], [6.855, 2.518, 6.14], [9.676, 9.382, 6.683], [8.59, 4.231, 7.556], [10.389, 1.69, 6.104], [5.281, 8.211, 9.242], [3.717, 4.89, 7.609], [0.492, 8.458, 6.438], [5.54, 8.084, 12.069], [9.179, 4.948, 9.901], [5.92, 2.518, 9.64], [9.332, 6.434, 16.094], [3.512, 9.131, 23.74], [6.952, 4.509, 18.045], [3.056, 6.405, 15.72], [5.545, 3.42, 18.953], [1.763, 2.73, 23.31], [1.764, 7.979, 23.307], [3.608, 4.177, 18.464], [7.015, 6.69, 23.676], [1.986, 1.898, 15.802], [3.512, 5.315, 22.209], [5.263, 7.978, 23.308], [8.629, 8.548, 17.946], [7.165, 0.023, 15.917], [3.481, 2.727, 19.943], [8.929, 0.786, 17.904], [0.017, 0.066, 22.209], [7.087, 5.658, 19.79], [3.24, 3.514, 12.11], [0.011, 3.881, 23.733], [5.262, 9.446, 21.92], [1.757, 1.692, 19.604], [5.163, 1.555, 19.586], [5.433, 7.185, 19.624], [8.768, 7.155, 19.552], [3.854, 1.593, 15.841], [5.011, 5.884, 17.98], [0.014, 6.691, 23.676], [3.514, 1.441, 23.682], [1.764, 4.194, 21.918], [7.02, 8.759, 16.65], [3.534, 9.542, 18.367], [8.765, 9.449, 21.916], [1.765, 1.468, 21.728], [8.766, 6.72, 21.722], [8.763, 2.728, 23.302], [0.014, 9.133, 23.734], [10.35, 9.808, 18.072], [7.01, 3.879, 23.729], [5.26, 1.466, 21.722], [7.014, 1.439, 23.673], [8.837, 1.702, 19.676], [1.793, 6.93, 19.659], [5.263, 6.717, 21.724], [8.355, 7.583, 15.503], [5.261, 2.729, 23.303], [8.762, 4.198, 21.915], [8.769, 1.47, 21.72], [0.013, 5.314, 22.208], [1.766, 6.716, 21.724], [7.013, 0.063, 22.207], [10.387, 0.264, 19.992], [3.513, 3.882, 23.735], [9.334, 5.342, 14.887], [7.012, 5.315, 22.207], [3.513, 0.064, 22.213], [1.868, 3.15, 18.149], [5.436, 8.726, 18.116], [3.616, 0.198, 20.072], [3.387, 5.488, 20.065], [1.765, 0.158, 18.239], [1.766, 9.443, 21.916], [8.764, 7.981, 23.304], [6.985, 0.806, 20.019], [3.513, 6.69, 23.679], [0.014, 1.44, 23.679], [5.261, 4.196, 21.913], [0.028, 5.652, 20.032], [7.014, 9.131, 23.733], [6.892, 2.653, 16.842], [0.15, 8.139, 19.416], [0.097, 2.776, 19.936], [0.373, 6.989, 16.174], [0.012, 4.222, 18.397], [8.12, 1.568, 16.203], [4.312, 3.507, 16.46], [4.986, 6.156, 15.915], [3.469, 5.481, 12.846], [9.445, 3.449, 13.857], [0.723, 1.312, 11.888], [7.116, 8.12, 20.067], [7.821, 2.372, 14.476], [6.093, 3.574, 14.935], [8.515, 6.826, 13.249], [0.071, 10.47, 16.106], [8.154, 4.745, 12.327], [4.452, 0.836, 17.676], [0.249, 1.65, 13.92], [3.526, 8.079, 19.816], [4.992, 5.271, 14.297], [3.028, 0.892, 12.412], [3.621, 10.344, 14.86], [5.581, 7.768, 15.666], [8.496, 3.449, 18.745]]}, "structure_after_r2SCAN": {"cell_angstrom": [10.5, 10.5, 29.0], "elements": "O O O O O O O O O Si O O Si Si O Si Si Si O O O O O O O Si O O O O O Si O O O O O O O O O O Si Si Si O Si O O O Si O O O Si Si O O Si Si Si O Si O Si Si O O Si O Si Si O Hf O O Hf Hf Hf O O Hf Hf O O O O Hf O O O O Hf Hf Hf Hf Hf O O O O Hf Hf O O O Hf O Hf O O O Hf Hf O O Hf O O Hf O Hf O O O Hf Hf O O O O O O Hf O O O O O O O O O O Lu Ti O Ti Lu Lu Lu O O Lu Lu O O O O O O O O O O", "tags": "011011101101010001010010001001110010000111001101111111010001000001001111211122121221111211221111112221122222122211212222221212211111221222121111111111111111111111111", "positions_angstrom": [[2.528, 2.356, 7.803], [1.922, 9.343, 13.119], [1.74, 8.406, 10.808], [9.384, 2.866, 5.53], [10.076, 8.181, 12.403], [4.447, 7.028, 11.892], [1.594, 6.604, 12.796], [5.701, 1.542, 8.188], [2.042, 5.804, 17.547], [2.342, 8.748, 9.379], [9.777, 0.232, 5.8], [9.786, 2.942, 11.564], [1.121, 2.605, 8.577], [1.168, 8.062, 12.317], [4.651, 5.591, 5.26], [5.046, 5.304, 8.414], [5.757, 1.38, 6.575], [10.494, 10.44, 9.224], [10.267, 6.33, 7.616], [10.171, 2.752, 15.982], [6.161, 8.542, 7.918], [0.676, 4.146, 8.42], [4.669, 9.491, 12.581], [8.3, 8.687, 6.248], [2.06, 7.514, 8.401], [2.782, 2.344, 6.184], [4.958, 2.252, 13.678], [6.246, 7.569, 5.475], [6.214, 5.723, 7.383], [9.209, 5.991, 17.31], [1.487, 10.035, 8.82], [0.73, 1.624, 15.361], [2.756, 3.814, 5.496], [6.211, 10.37, 6.101], [7.48, 2.838, 10.151], [10.495, 1.789, 7.735], [9.468, 9.701, 8.254], [2.093, 6.323, 6.091], [4.251, 1.66, 5.962], [3.894, 9.117, 9.233], [1.265, 1.948, 9.977], [6.081, 8.598, 10.526], [6.706, 8.83, 6.421], [8.045, 3.649, 6.116], [3.371, 10.092, 13.281], [5.096, 1.979, 10.889], [3.29, 5.213, 6.079], [6.835, 7.913, 12.864], [2.564, 8.222, 17.149], [4.811, 6.656, 9.24], [4.147, 2.283, 12.205], [5.417, 4.019, 9.283], [9.964, 0.06, 10.672], [6.953, 5.316, 15.851], [1.117, 7.121, 7.13], [8.568, 3.83, 10.928], [1.428, 1.684, 5.535], [7.371, 4.934, 5.288], [9.78, 4.975, 8.382], [2.129, 6.913, 16.3], [6.162, 5.963, 5.777], [6.855, 2.518, 6.14], [9.676, 9.382, 6.683], [8.59, 4.231, 7.556], [10.389, 1.69, 6.104], [5.259, 8.22, 9.215], [3.717, 4.89, 7.609], [0.492, 8.458, 6.438], [5.519, 8.202, 12.027], [9.156, 4.987, 9.886], [5.938, 2.519, 9.588], [9.571, 6.599, 15.803], [3.735, 9.24, 23.392], [7.16, 4.6, 17.717], [3.207, 6.378, 15.241], [5.773, 3.529, 18.643], [1.986, 2.84, 22.962], [1.986, 8.089, 22.959], [3.844, 4.281, 18.147], [7.237, 6.799, 23.328], [2.236, 2.128, 15.542], [3.735, 5.425, 21.861], [5.486, 8.088, 22.96], [8.831, 8.65, 17.618], [7.363, 0.127, 15.59], [3.712, 2.841, 19.632], [9.104, 0.864, 17.586], [0.239, 0.175, 21.861], [7.314, 5.774, 19.436], [3.327, 3.641, 12.123], [0.233, 3.99, 23.385], [5.484, 9.555, 21.572], [1.998, 1.792, 19.269], [5.389, 1.662, 19.261], [5.661, 7.321, 19.293], [9.008, 7.247, 19.208], [4.102, 1.78, 15.596], [5.246, 6.004, 17.655], [0.236, 6.801, 23.328], [3.737, 1.55, 23.334], [1.986, 4.304, 21.57], [7.21, 8.877, 16.344], [3.765, 9.654, 17.998], [8.988, 9.559, 21.568], [1.988, 1.577, 21.38], [8.989, 6.83, 21.374], [8.986, 2.838, 22.955], [0.237, 9.242, 23.386], [10.55, 9.917, 17.754], [7.233, 3.988, 23.381], [5.482, 1.576, 21.374], [7.237, 1.549, 23.325], [9.049, 1.802, 19.338], [2.032, 7.02, 19.301], [5.486, 6.827, 21.376], [8.54, 7.699, 15.209], [5.484, 2.838, 22.955], [8.985, 4.307, 21.567], [8.991, 1.579, 21.372], [0.235, 5.424, 21.86], [1.988, 6.826, 21.376], [7.236, 0.172, 21.859], [10.587, 0.351, 19.654], [3.736, 3.991, 23.388], [9.581, 5.495, 14.619], [7.235, 5.424, 21.86], [3.736, 0.173, 21.865], [2.118, 3.252, 17.838], [5.685, 8.87, 17.819], [3.837, 0.312, 19.734], [3.606, 5.611, 19.72], [1.983, 0.238, 17.923], [1.989, 9.553, 21.568], [8.987, 8.091, 22.956], [7.206, 0.904, 19.694], [3.736, 6.799, 23.332], [0.236, 1.549, 23.332], [5.483, 4.305, 21.565], [0.258, 5.755, 19.684], [7.236, 9.24, 23.385], [7.034, 2.735, 16.478], [0.413, 8.235, 19.015], [0.313, 2.861, 19.571], [0.595, 7.194, 15.862], [0.229, 4.283, 18.007], [8.315, 1.659, 15.925], [4.532, 3.726, 16.168], [5.218, 6.191, 15.609], [3.424, 5.627, 12.928], [9.719, 3.614, 13.645], [0.765, 1.225, 11.822], [7.356, 8.218, 19.738], [8.147, 2.432, 14.211], [6.422, 3.694, 14.504], [8.563, 6.922, 13.041], [0.32, 10.643, 15.836], [8.12, 4.691, 12.278], [4.699, 0.976, 17.383], [0.46, 1.849, 13.774], [3.732, 8.207, 19.463], [5.283, 5.374, 13.967], [3.061, 1.009, 12.388], [3.702, 10.442, 14.817], [5.753, 7.833, 15.43], [8.687, 3.539, 18.406]]}, "run_times": ["melt and quench of 2 cells with the learned potential PET-MAD, 64 runs (165 atoms): 2,186 to 5,502 s each on 4 vCPUs (AMD EPYC, Intel Xeon).", "r²SCAN relaxation, 128 runs (165 atoms): 105 to 862 s each on 16 vCPUs (AMD EPYC, Intel Xeon).", "HSE06 single point, 4 runs (165 atoms): 472 to 562 s each on 16 vCPUs (AMD EPYC)."]}